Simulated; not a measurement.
{"formula": "Dy2CdGe2", "space_group": "P4/mbm", "property": "band gap", "method": {"name": "HSE06, without phonons or spin–orbit coupling", "program": "our DFT code", "known_error": "In our tests HSE06 closed several narrow gaps, of up to 0.3 eV, and an optical one of 0.75 eV. A zero can also be false where the real crystal has a lower symmetry."}, "notes": ["The remaining notes are on the crystal's structure and ground state.", "Dy is calculated as trivalent, with its 4f electrons held in the core, so their moment and levels are left out. Its PAW file is pslibrary's, regenerated with an added f projector that was set by agreement with VASP."], "values": {"band_gap_eV": 0.0}, "structure": {"cell": {"a": 7.285, "c": 4.167}, "sites": [["Dy", "4g", 0.1789, 0.6789, 0], ["Cd", "2b", 0, 0, 0.5], ["Ge", "4h", 0.3792, 0.8792, 0.5]], "relaxed_in": "r²SCAN", "starting_structure": "a calculated one from the Materials Project"}, "ground_state": {"method": "r²SCAN", "program": "our DFT code", "energy_above_hull_meV_per_atom": 0, "band_gap_eV": 0.0, "magnetic_order_without_4f_moments": "none"}, "run_times": {"this_property": ["Our DFT code, HSE06 single point with band energies (10 atoms, 64 k-points, bands at 4 k-points): 1.8 min on 16 vCPUs (AMD EPYC)."]}}